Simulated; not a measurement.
{"material": "PtS₂ on Mo₀.₅W₀.₅Te₂", "family": "stacked monolayers of transition-metal dichalcogenides", "design": {"first": "Mo0.5W0.5Te2", "second": "PtS2"}, "what": "The band offsets of one monolayer on another. The barrier for an electron is the second sheet's conduction edge less the first's, and for a hole the first's valence edge less the second's. Where a sheet's two faces are of different elements, the one named last faces the other sheet. A polar sheet's free structure may be given either way up. No sheet's stability was tested. Structures are Cartesian, in Å.", "method": "Each free sheet is relaxed in r²SCAN+rVV10 within its structure type, after a rough relaxation in PBEsol. Its band edges against the vacuum are HSE06's, with r²SCAN's shift by spin–orbit coupling. A slightly strained common cell, relaxed in r²SCAN+rVV10, adds the dipole that joining makes. It stands for a twisted or incommensurate stack, on which the spacing and binding depend. The sheets' mixing of states and screening of each other are left out, as are excitons, and an alloy is one ordered cell. All is in VASP, without spin polarisation.", "check_against_measurements": {"summary": "Five measured barriers for electrons, all between dichalcogenides of Mo, W or Pt, were missed by 0.07 eV on average, and the difference between two that share a sheet by 0.13 eV, against 0.29 for predicting no change. Three are differences of excitons' energies that neglect their binding, so are probably too small (Baranowski 2017, Catanzaro 2023, Zhao 2024), one is converted from a valence offset (Li 2021, with Goryca 2019's gaps), and the only one from tunnelling spectra was missed by 0.26 eV (Zhang 2025). No polar sheet, no sheet of Zr, Hf or Pd, and no gap or binding energy was checked.", "properties": {"barrier for electrons": {"bar": "missed, with only five measured junctions and four independent changes, where it asks for six of each (their error in a change was 0.13 eV, against 0.29 for predicting none)", "least_change_taken_as_resolved": "0.3 eV"}}, "failed": {"barrier for holes": "an error in a change of 1.12 eV, against a bar of 0.35 and 1.07 for predicting no change, mostly through three doubtful measurements among nine"}}, "warnings": ["The telluride alloy is in its prismatic form. Grown crystals with over about 8% of W are distorted semimetals instead (Rhodes et al., arXiv:1610.02480)."], "first": {"name": "Mo0.5W0.5Te2", "formula": "MoWTe4", "structure_type": "trigonal prisms, with the metals ordered in a 2×2 cell", "edges_against_the_facing_vacuum_eV": {"r2SCAN": {"valence": -4.936, "conduction": -3.776}, "HSE06": {"valence": -5.115, "conduction": -3.632}, "HSE06_with_spin_orbit_shift": {"valence": -4.917, "conduction": -3.631}}, "edges_in_this_cell's_zone": ["K", "K"], "gap_eV": 1.286, "least_direct_gap_eV": 1.286, "vacuum_rise_from_far_to_facing_side_eV": 0.0, "before_relaxing": {"symbols": ["Te", "Mo", "Te", "Te", "Mo", "Te", "Te", "W", "Te", "Te", "W", "Te"], "cell": [[7.1788, 0.0, 0.0], [-3.5894, 6.217023, 0.0], [0.0, 0.0, 17.58497]], "positions": [[0.0, 2.072341, 7.0], [0.0, 0.0, 8.792485], [0.0, 2.072341, 10.58497], [-1.7947, 5.180853, 7.0], [-1.7947, 3.108512, 8.792485], [-1.7947, 5.180853, 10.58497], [3.5894, 2.072341, 7.0], [3.5894, 0.0, 8.792485], [3.5894, 2.072341, 10.58497], [1.7947, 5.180853, 7.0], [1.7947, 3.108512, 8.792485], [1.7947, 5.180853, 10.58497]]}, "relaxed": {"symbols": ["Te", "Mo", "Te", "Te", "Mo", "Te", "Te", "W", "Te", "Te", "W", "Te"], "cell": [[7.086138, -5.8e-05, 0.0], [-3.543119, 6.136863, 0.0], [0.0, 0.0, 17.595592]], "positions": [[-0.000896, 2.045103, 7.0], [0.002971, 0.001715, 8.797796], [-0.000896, 2.045103, 10.595592], [-1.772456, 5.113535, 7.0], [-1.768588, 3.070147, 8.797796], [-1.772456, 5.113535, 10.595592], [3.544124, 2.046201, 7.002349], [-0.003405, 6.134897, 8.797796], [3.544124, 2.046201, 10.593243], [1.772564, 5.114632, 7.002349], [1.768154, 3.066465, 8.797796], [1.772564, 5.114632, 10.593243]]}}, "second": {"name": "PtS2", "formula": "PtS2", "structure_type": "octahedra, like CdI₂", "edges_against_the_facing_vacuum_eV": {"r2SCAN": {"valence": -6.638, "conduction": -4.574}, "HSE06": {"valence": -7.033, "conduction": -4.344}, "HSE06_with_spin_orbit_shift": {"valence": -6.944, "conduction": -4.323}}, "edges_in_this_cell's_zone": ["0.49 Å⁻¹ from Γ", "0.46 Å⁻¹ from Γ"], "gap_eV": 2.621, "least_direct_gap_eV": 2.742, "vacuum_rise_from_far_to_facing_side_eV": -0.0, "before_relaxing": {"symbols": ["S", "Pt", "S"], "cell": [[3.4463, 0.0, 0.0], [-1.72315, 2.984583, 0.0], [0.0, 0.0, 16.719636]], "positions": [[-0.0, 1.989722, 7.0], [0.0, 0.0, 8.359818], [1.72315, 0.994861, 9.719636]]}, "relaxed": {"symbols": ["S", "Pt", "S"], "cell": [[3.526141, 0.0, 0.0], [-1.76307, 3.053728, 0.0], [0.0, 0.0, 16.491463]], "positions": [[-0.0, 2.035818, 7.0], [-0.0, 0.0, 8.245732], [1.76307, 1.017909, 9.491463]]}}, "alignment": "type II, with electrons in PtS₂ and holes in Mo₀.₅W₀.₅Te₂, 0.75 eV apart", "barriers_from_first_into_second_eV": {"electron": -0.535, "hole": 1.869}, "stack": {"principal_strains": [[0.0181, 0.0181], [-0.0172, -0.0172]], "spacing_A": 3.605, "rigid_binding_meV_per_A2": 15.96, "rise_of_second_sheet_by_the_dipole_eV": 0.158, "before_relaxing": {"symbols": ["Te", "Mo", "Te", "Te", "Mo", "Te", "Te", "W", "Te", "Te", "W", "Te", "Te", "Mo", "Te", "Te", "Mo", "Te", "Te", "W", "Te", "Te", "W", "Te", "Te", "Mo", "Te", "Te", "Mo", "Te", "Te", "W", "Te", "Te", "W", "Te", "S", "Pt", "S", "S", "Pt", "S", "S", "Pt", "S", "S", "Pt", "S", "S", "Pt", "S", "S", "Pt", "S", "S", "Pt", "S", "S", "Pt", "S", "S", "Pt", "S", "S", "Pt", "S", "S", "Pt", "S", "S", "Pt", "S", "S", "Pt", "S"], "cell": [[12.495612, 0.0, 0.0], [-6.24772, 10.821468, 0.0], [0.0, 0.0, 23.579055]], "positions": [[2.082142, 7.215207, 7.0], [0.001804, 7.211287, 8.797796], [2.082142, 7.215207, 10.595592], [5.20606, 9.018786, 7.0], [3.125722, 9.014865, 8.797796], [5.20606, 9.018786, 10.595592], [2.083261, 3.606065, 7.002349], [6.245892, 7.217728, 8.797796], [2.083261, 3.606065, 10.593243], [5.207178, 5.409643, 7.002349], [3.121974, 5.41415, 8.797796], [5.207178, 5.409643, 10.593243], [2.082085, 0.000895, 7.0], [-6.245974, 10.818443, 8.797796], [2.082085, 0.000895, 10.595592], [5.206003, 1.804474, 7.0], [3.125664, 1.800553, 8.797796], [5.206003, 1.804474, 10.595592], [-4.164517, 7.213221, 7.002349], [6.245834, 0.003416, 8.797796], [-4.164517, 7.213221, 10.593243], [-1.0406, 9.0168, 7.002349], [-3.125804, 9.021306, 8.797796], [-1.0406, 9.0168, 10.593243], [8.329919, 3.608051, 7.0], [6.249581, 3.604131, 8.797796], [8.329919, 3.608051, 10.595592], [-1.041775, 5.41163, 7.0], [-3.122113, 5.407709, 8.797796], [-1.041775, 5.41163, 10.595592], [2.083318, 10.820377, 7.002349], [-0.001943, 3.610572, 8.797796], [2.083318, 10.820377, 10.593243], [-1.040657, 1.802487, 7.002349], [9.369751, 1.806994, 8.797796], [-1.040657, 1.802487, 10.593243], [7.038451, 5.719471, 16.579055], [7.519067, 7.661786, 15.333323], [5.596661, 7.106839, 14.087592], [7.999626, 2.389789, 16.579055], [8.480241, 4.332103, 15.333323], [6.557836, 3.777156, 14.087592], [2.71308, 9.881574, 16.579055], [9.441416, 1.002421, 15.333323], [7.51901, 0.447474, 14.087592], [3.674255, 6.551892, 16.579055], [4.15487, 8.494206, 15.333323], [2.232465, 7.939259, 14.087592], [4.635429, 3.222209, 16.579055], [5.116045, 5.164524, 15.333323], [3.193639, 4.609577, 14.087592], [-0.651116, 10.713995, 16.579055], [6.077219, 1.834841, 15.333323], [4.154813, 1.279894, 14.087592], [0.310058, 7.384313, 16.579055], [0.790674, 9.326627, 15.333323], [-1.131732, 8.77168, 14.087592], [1.271232, 4.05463, 16.579055], [1.751848, 5.996944, 15.333323], [-0.170558, 5.441997, 14.087592], [2.232407, 0.724948, 16.579055], [2.713022, 2.667262, 15.333323], [0.790617, 2.112315, 14.087592], [-3.054139, 8.216733, 16.579055], [-2.573523, 10.159047, 15.333323], [-4.495929, 9.604101, 14.087592], [-2.092964, 4.887051, 16.579055], [-1.612349, 6.829365, 15.333323], [8.960858, 6.274418, 14.087592], [11.363822, 1.557368, 16.579055], [-0.651174, 3.499682, 15.333323], [9.922032, 2.944736, 14.087592], [6.077277, 9.049154, 16.579055], [0.31, 0.17, 15.333323], [4.635487, 10.436521, 14.087592]]}, "relaxed": {"symbols": ["Te", "Mo", "Te", "Te", "Mo", "Te", "Te", "W", "Te", "Te", "W", "Te", "Te", "Mo", "Te", "Te", "Mo", "Te", "Te", "W", "Te", "Te", "W", "Te", "Te", "Mo", "Te", "Te", "Mo", "Te", "Te", "W", "Te", "Te", "W", "Te", "S", "Pt", "S", "S", "Pt", "S", "S", "Pt", "S", "S", "Pt", "S", "S", "Pt", "S", "S", "Pt", "S", "S", "Pt", "S", "S", "Pt", "S", "S", "Pt", "S", "S", "Pt", "S", "S", "Pt", "S", "S", "Pt", "S", "S", "Pt", "S"], "cell": [[12.495612, 0.0, 0.0], [-6.24772, 10.821468, 0.0], [0.0, 0.0, 23.71664]], "positions": [[2.082894, 7.213784, 7.000092], [0.001786, 7.209546, 8.774277], [2.082386, 7.208746, 10.548097], [5.206768, 9.018057, 7.00032], [3.126901, 9.01285, 8.775421], [5.20803, 9.01463, 10.554898], [2.08265, 3.607395, 7.003713], [6.244528, 7.219028, 8.775458], [2.081675, 3.60678, 10.551509], [5.206113, 5.41081, 7.003595], [3.121521, 5.413474, 8.776666], [5.206767, 5.409491, 10.553519], [2.082393, -0.000155, 7.000263], [6.250058, 10.817637, 8.777389], [2.08451, 0.003558, 10.553028], [5.206805, 1.802943, 7.00027], [3.126928, 1.799909, 8.776207], [5.211005, 1.806311, 10.552985], [8.330598, 7.214272, 7.003164], [6.246646, 0.005374, 8.776161], [8.327393, 7.217334, 10.549158], [-1.04107, 9.018248, 7.002967], [-3.127769, 9.023599, 8.774959], [-1.040504, 9.02039, 10.540444], [8.330813, 3.607111, 7.00021], [6.250889, 3.603687, 8.775164], [8.329147, 3.607854, 10.555703], [-1.041324, 5.410501, 7.0], [-3.122921, 5.407437, 8.775269], [-1.046976, 5.41045, 10.549111], [2.082455, 10.821537, 7.003398], [-0.003335, 3.611098, 8.776569], [2.086702, 10.819147, 10.54659], [11.454485, 1.803418, 7.003661], [9.3699, 1.808862, 8.776414], [11.453397, 1.803272, 10.552513], [7.038475, 5.718568, 16.71664], [7.518468, 7.661834, 15.433837], [5.597221, 7.106375, 14.152048], [7.998498, 2.389051, 16.713774], [8.480057, 4.331756, 15.433277], [6.556102, 3.77744, 14.151311], [2.713043, 9.882366, 16.714831], [9.441923, 1.002308, 15.433342], [7.513971, 0.450724, 14.158115], [3.675489, 6.55269, 16.713883], [4.156334, 8.495036, 15.434295], [2.233959, 7.943565, 14.160665], [4.634725, 3.223257, 16.713922], [5.11632, 5.164479, 15.433825], [3.196239, 4.611595, 14.153011], [-0.651609, 10.71376, 16.7149], [6.076195, 1.835211, 15.433374], [4.151005, 1.27826, 14.155365], [0.31154, 7.384566, 16.714889], [0.791629, 9.326644, 15.437834], [-1.132184, 8.76903, 14.164488], [1.270814, 4.054162, 16.714844], [1.751953, 5.996492, 15.435301], [-0.164493, 5.440858, 14.158259], [2.23161, 0.726882, 16.714656], [2.712787, 2.667648, 15.433234], [0.79151, 2.112157, 14.151156], [-3.054692, 8.215035, 16.714647], [-2.574709, 10.159328, 15.436287], [-4.497765, 9.599661, 14.154967], [-2.093682, 4.885609, 16.714057], [-1.612183, 6.827965, 15.436339], [-3.532593, 6.270073, 14.155498], [11.364436, 1.556717, 16.713887], [-0.650561, 3.499095, 15.433465], [9.922757, 2.945795, 14.152512], [6.079074, 9.049628, 16.713614], [0.309583, 0.170575, 15.432634], [4.634151, 10.439745, 14.152826]]}}, "run_times": ["r²SCAN+rVV10 relaxation of a free sheet in VASP, on 5×5 k-points (12 atoms): 1,898 s on 16 vCPUs (Intel Xeon).", "r²SCAN and HSE06 bands of a free sheet in VASP, on 6×6 k-points (12 atoms): 557 s on 60 vCPUs (Intel Xeon).", "r²SCAN bands of a free sheet with spin–orbit coupling in VASP, on 6×6 k-points (12 atoms): 683 s on 60 vCPUs (Intel Xeon).", "r²SCAN+rVV10 relaxation of a free sheet in VASP, on 9×9 k-points (3 atoms): 196 s on 16 vCPUs (Intel Xeon).", "r²SCAN and HSE06 bands of a free sheet in VASP, on 18×18 k-points (3 atoms): 285 s on 16 vCPUs (AMD EPYC).", "r²SCAN bands of a free sheet with spin–orbit coupling in VASP, on 36×36 k-points (3 atoms): 313 s on 16 vCPUs (AMD EPYC).", "r²SCAN+rVV10 search for the stack's spacing in VASP, on 2×2 k-points (75 atoms): 1,743 s on 60 vCPUs (AMD EPYC).", "r²SCAN+rVV10 relaxation of the stack in VASP, on 2×2 k-points (75 atoms): 1,411 s on 60 vCPUs (AMD EPYC).", "r²SCAN+rVV10 energy and dipole of the stack in VASP, on 2×2 k-points (75 atoms): 1,448 s on 60 vCPUs (AMD EPYC).", "r²SCAN+rVV10 energy and dipole of the stack's lower sheet in VASP, on 2×2 k-points (36 atoms): 681 s on 60 vCPUs (AMD EPYC).", "r²SCAN+rVV10 energy and dipole of the stack's upper sheet in VASP, on 2×2 k-points (39 atoms): 308 s on 60 vCPUs (AMD EPYC)."]}